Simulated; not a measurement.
{"formula": "Na5VO5", "space_group": "Pbcm", "property": "surface energy and band edges", "of": {"face": "(1 1 1)", "termination": "half a plane of Na4O2, with 2 Na at 0.64 Å beneath it as cut"}, "method": {"name": "r²SCAN on a slab, with HSE06 for the band edges that are marked so", "program": "dft", "known_error": "In our tests on ten faces, ionisation energies were on average 0.4 eV off in HSE06 and 0.8 in r²SCAN, and up to 1.1 and 1.7 too low (MgO), and seven faces' affinities 0.3 and 0.4 eV off on average, and up to 0.9 and 1.2; the surface energy is untested."}, "notes": ["The band edges are the crystal's own, and leave out the face's states in the gap.", "The cut leaves half of one plane on each side, and a face that ends in a whole plane can have very different values.", "The cut breaks 20.8 Na–O (2.23 to 2.49 Å) bonds per nm², for the two new faces together.", "The slab is bare and stoichiometric. A learned potential (PET-OMat) chose its cut and starting positions, from which r²SCAN relaxed it, with its middle held. A reconstruction may have been missed.", "The remaining notes are on the crystal's structure and ground state.", "In our tests on thirteen oxides of pentavalent V, the gap in r²SCAN was from 13% narrower than the measured one to 30% wider, and more often wider."], "caution": "Some of these results are doubtful; see the notes after them.", "values": {"surface_energy_J_per_m2": 0.56, "ionisation_energy_eV": 3.41, "electron_affinity_eV": 0.94, "ionisation_energy_hse06_eV": 4.07, "electron_affinity_hse06_eV": 0.4, "gap_at_face_eV": 2.04, "filled_surface_states_above_valence_top_eV": 0.28, "empty_surface_states_below_conduction_bottom_eV": 0.15, "tensile_surface_stress_averaged_over_directions_N_per_m": 0.0, "outer_atoms_move_out_from_slab_middle_A": {"O": -0.1, "Na": {"least": -0.23, "greatest": -0.12}}}, "structure": {"cell": {"a": 5.742, "b": 15.951, "c": 6.564}, "sites": [["Na", "4c", 0.0209, 0.25, 0], ["Na", "4d", 0.1754, 0.0839, 0.25], ["Na", "4d", 0.5061, 0.2307, 0.25], ["Na", "8e", 0.2805, 0.5814, 0.0145], ["V", "4d", 0.2877, 0.4071, 0.25], ["O", "4d", -0.0089, 0.9461, 0.25], ["O", "4d", 0.1404, 0.6726, 0.25], ["O", "4d", 0.4812, 0.4887, 0.25], ["O", "8e", 0.3448, 0.1532, 0.5391]], "relaxed_in": "r²SCAN", "starting_structure": "a calculated one from the Materials Project", "slab": {"atoms": 220, "thickness_A": 20.9, "surface_cell": {"a": 8.72, "b": 16.95, "gamma": 77.1}}}, "ground_state": {"method": "r²SCAN", "program": "dft", "energy_above_hull_meV_per_atom": 0, "magnetic_order": "none"}, "notes_on_the_results": {"notes": ["The lowest of the face's empty states lies only 1.09 eV under the vacuum level, and so may reach well outside the face.", "Another cut of this face gives 0.54 J/m².", "The remaining notes are on the crystal's structure and ground state.", "Learned potentials relaxed some other structures of this formula and put them higher, and DFT didn't calculate them, so one may still be lower."]}, "run_times": {"this_property": ["The learned potential PET-OMat, first guess at the structure, which DFT may not use (44 atoms): 16 s on 4 vCPUs (AMD EPYC).", "The learned potential PET-OMat, screening and relaxations of candidate slabs, 4 runs: from 2.9 min (at most 128 atoms, 1 face) to 18 min (at most 200 atoms, 9 faces) on 16 vCPUs, summing to 30 min.", "r²SCAN relaxation in a fixed cell, 8 runs (cell with vacuum): from 27 s (44 atoms, 9 k-points, 5 steps) to 2.5 min (220 atoms, 2 k-points, 6 steps) on 16 vCPUs, summing to 9.2 min.", "r²SCAN single point, 13 runs: from 19 s (44 atoms, 16 k-points, cell with vacuum) to 7.0 min (220 atoms, 6 k-points, cell with vacuum) on 16 vCPUs (Intel Xeon), summing to 21 min.", "r²SCAN single point, 2 runs (cell with vacuum): 31 s (44 atoms, 6 k-points) and 49 s (88 atoms, 2 k-points) on 4 vCPUs (Intel Xeon).", "r²SCAN single point with band energies, 4 runs (cell with vacuum): from 80 s (132 atoms, 8 k-points, bands at 14 k-points) to 12 min (220 atoms, 6 k-points, bands at 17 k-points) on 16 vCPUs, summing to 24 min.", "r²SCAN single point with band energies (44 atoms, 18 k-points, bands at 1 k-point): 31 s on 4 vCPUs (Intel Xeon).", "HSE06 single point with band energies (44 atoms, 18 k-points, bands at 4 k-points): 49 s on 32 vCPUs (Intel Xeon).", "HSE06 single point, 4 runs (cell with vacuum): from 68 s (44 atoms, 6 k-points) to 4.8 min (132 atoms, 2 k-points) on 16 vCPUs (Intel Xeon), summing to 12 min.", "Together these used 26 vCPU-hours.", "These runs were for 4 cuts of its faces together."]}}